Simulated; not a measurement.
{"formula": "YTiSi", "space_group": "P4/nmm", "property": "vacancy", "of": {"defect": "Ti vacancy", "charge": 0}, "method": {"name": "r²SCAN supercell, relaxed in a fixed cell", "program": "dft", "known_error": "In 25 pure metals the vacancy's energy was 0.3 eV from the measured one on average and up to 1.1 eV off; no alloy or metallic compound was checked, and of magnetic compounds only two oxides, whose O vacancies were 0.3 and 0.9 eV too high."}, "notes": ["It is in a ferromagnetic supercell of 48 atoms that repeats every 11.1 Å.", "In the compound the chemical potential of Ti is at most its element's, and wherever it is lower, the vacancy costs less by as much.", "The remaining notes are on the crystal's structure and ground state.", "r²SCAN can give a metal moments that are too large, or that the real one lacks, and can choose the wrong order."], "values": {"formation_energy_with_its_atom_put_in_its_element_eV": 2.71, "the_same_with_no_atom_moved_eV": 2.85, "element_as": "ω-Ti (space group P6/mmm, lower in r²SCAN than its usual form)", "change_of_net_moment_muB": 1.0}, "structure": {"origin_choice": 2, "cell": {"a": 4.021, "c": 7.678}, "sites": [["Y", "2c", 0.25, 0.25, 0.3485], ["Ti", "2a", 0.75, 0.25, 0], ["Si", "2c", 0.25, 0.25, 0.7644]], "relaxed_in": "r²SCAN", "starting_structure": "a calculated one from the Materials Project"}, "ground_state": {"method": "r²SCAN", "program": "dft", "energy_above_hull_meV_per_atom": 0, "magnetic_order": "ferromagnetic"}, "notes_on_the_results": {"notes": ["Relaxing moves the nearest atoms: 4 Si by 0.08 Å outwards; 4 Ti by 0.04 Å inwards.", "A learned potential (PET-OMat) gave DFT its first guess, and found no other low minimum by pushing the atoms around this vacancy."]}, "run_times": {"this_property": ["The learned potential PET-OMat, relaxations of a supercell with a vacancy (47 atoms, 1 defect position): 25 s on 16 vCPUs (AMD EPYC).", "r²SCAN relaxation in a fixed cell, 2 runs (16 k-points, spin-polarised): 36 s (48 atoms, 4 steps) and 51 s (47 atoms, 5 steps) on 16 vCPUs (AMD EPYC).", "r²SCAN single point, 2 runs (6 atoms, spin-polarised): 10 s (128 k-points) and 40 s (1,152 k-points) on 4 vCPUs (AMD EPYC).", "r²SCAN single point, 2 runs (47 atoms, spin-polarised): 29 s (16 k-points) and 2.4 min (144 k-points) on 16 vCPUs (AMD EPYC).", "Together these used 79 vCPU-minutes.", "Its runs, timed or not, include those on the perfect crystal, but not any shared ones behind its element's energy."]}}